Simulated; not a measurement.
{"formula": "PbCdZnCl6", "space_group": "P-31c", "property": "relaxed structure and formation energy", "method": {"name": "r²SCAN+rVV10", "program": "dft"}, "notes": ["A learned potential took the relaxation's first steps, and DFT finished it. No distortion of lower symmetry was looked for, except any that an order of spins or orbitals brings, so the crystal may be unstable against one.", "The values with spin–orbit coupling rest on a further run, with no atom moved. All the others leave it out. In our tests on four compounds of Pb, formation energies lay 0.12 eV per atom below measured enthalpies on average without the coupling, and 0.03 below with it.", "The hull is built from a list of measured and predicted phases of these elements, in the same method. Most of those were relaxed by a learned potential and then loosely by DFT, which in a few left the potential's cell as it was.", "Without spin–orbit coupling, which lowers free atoms of Tl, Pb, Bi and Po, the cohesive energy is too high.", "The formation energy is relative to fcc Pb, hcp Cd, hcp Zn and Cl₂ molecules.", "Our list of phases has no other structure of this formula, so none was compared.", "Without spin–orbit coupling, the gap in r²SCAN+rVV10 of a halide of Tl or Pb is typically about 10% too narrow.", "With spin–orbit coupling a gap in r²SCAN+rVV10 is usually too narrow, so it needn't be nearer the real one than the gap without."], "structure": {"cell": {"a": 6.56, "c": 12.267}, "sites": [["Pb", "2b", 0, 0, 0], ["Cd", "2c", "1/3", "2/3", 0.25], ["Zn", "2d", "2/3", "1/3", 0.25], ["Cl", "12i", 0.0185, 0.372, 0.6336]], "relaxed_in": "r²SCAN+rVV10", "before_relaxation": {"source": "a calculated one from the Alexandria database", "space_group": "P-31c", "cell": {"a": 6.662, "c": 12.508}, "sites": [["Pb", "2b", 0, 0, 0], ["Cd", "2c", "1/3", "2/3", 0.25], ["Zn", "2d", "2/3", "1/3", 0.25], ["Cl", "12i", 0.0187, 0.3701, 0.635]]}}, "values": {"formation_energy_eV_per_atom": -1.401, "energy_above_hull_meV_per_atom": 38, "cohesive_energy_eV_per_atom": 2.96, "band_gap_eV": 3.88, "gap_is_direct": false, "least_direct_gap_eV": 3.98, "density_g_per_cm3": 4.34, "volume_Å3_per_atom": 25.4, "magnetic_order": "none", "formation_energy_with_spin_orbit_eV_per_atom": -1.365, "band_gap_with_spin_orbit_eV": 3.27, "least_direct_gap_with_spin_orbit_eV": 3.29, "dimensions_of_bonding": 3, "is_polar": false, "nearest_neighbours_Å": {"Zn–Cl": 2.46, "Cd–Cl": 2.62, "Pb–Cl": 2.89}, "neighbours": {"Pb": "6 Cl at 2.89 Å [PbCl₆ octahedron]", "Cd": "6 Cl at 2.62 Å [CdCl₆ octahedron, angles 80 to 94°]", "Zn": "6 Cl at 2.46 Å [ZnCl₆ octahedron, angles 87 to 94°]", "Cl": "1 Zn at 2.46 Å, 1 Cd at 2.62 Å and 1 Pb at 2.89 Å"}, "shortest_distances_of_other_pairs_Å": {"Cd–Zn": 3.79}, "lowest_mixture_of_other_formulas": [{"formula": "CdCl2", "space_group": "R-3m", "share_of_atoms": 0.333, "formation_energy_eV_per_atom": -1.429, "structure_is_from": "the Materials Project"}, {"formula": "PbCl2", "space_group": "Pnma", "share_of_atoms": 0.333, "formation_energy_eV_per_atom": -1.464, "structure_is_from": "the Materials Project"}, {"formula": "ZnCl2", "space_group": "P4_2/nmc", "share_of_atoms": 0.333, "formation_energy_eV_per_atom": -1.424, "structure_is_from": "the Materials Project"}], "energy_above_that_mixture_meV_per_atom": 38}, "notes_on_the_results": {"notes": ["Through its 6 Cl, Pb shares corners with 6 Cd and 6 Zn. Through its 6 Cl, Cd shares edges with 3 Zn, and corners with 6 Pb. Through its 6 Cl, Zn shares edges with 3 Cd, and corners with 6 Pb.", "No moments survive from a start with parallel spins.", "The band gap is indirect, from a point near k = (0.33, 0.33, 0.33) to a point near k = (0.6, −0.19, 0.29). At their nearest, the two edges' k-points lie 0.23 Å⁻¹ apart. The least direct gap lies at a point near k = (0.31, 0.29, 0.5). Here k is in the reciprocal axes of the conventional cell."], "on_the_method": {"known_error": "On compounds with a large volume per atom in our tests, it missed measured formation enthalpies by 0.06 eV per atom and volumes by 1.7% on average. Its competing phases and elements may have used any of our builds. Put on one zero, their energies agreed within 0.13 meV per atom in nine of ten, but about one magnetic run in fifty ended in another state."}}, "run_times": {"relaxation_and_ground_state": ["The learned potential PET-MAD, first guess at the structure, which DFT may not use (18 atoms): 10 s on 4 vCPUs (Intel Xeon).", "r²SCAN+rVV10 single point, 2 runs (18 atoms): 12 s (18 k-points) and 29 s (32 k-points, spin-polarised) on 4 vCPUs (Intel Xeon).", "r²SCAN+rVV10 single point (18 atoms, 108 k-points): 8 s on 16 vCPUs (Intel Xeon).", "r²SCAN+rVV10 relaxation (18 atoms, 32 k-points, 5 steps): 9 s on 16 vCPUs (Intel Xeon).", "r²SCAN+rVV10 single point with band energies, 3 runs (18 atoms, 32 k-points): from 13 s (bands at 36 k-points) to 16 s (bands at 31 k-points) on 16 vCPUs (Intel Xeon), summing to 44 s.", "r²SCAN+rVV10 single point with band energies (18 atoms, 32 k-points, bands at 11 k-points): 20 s on 4 vCPUs (Intel Xeon).", "r²SCAN+rVV10+SOC single point with band energies, 2 runs (18 atoms, 18 k-points): 13 s (with a search for the band edges over many further k-points) and 16 s (bands at 11 k-points) on 16 vCPUs (Intel Xeon).", "Together these used 29 vCPU-minutes."]}}